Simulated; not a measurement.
{"series": "Loss of OH from La(OH)Z2 as a radical, in the gas", "what_changes": "the ligand Z, which stays", "about": "These values are gathered from the members' own records, and the series may have further members that aren't given here. A pair of members is compared in the methods that have both. The methods disagree on it if two put it in opposite orders, each by more than any stated margin, and it's otherwise too close to tell if one is within that margin. Signs are counted likewise. A percentage is null where the mean size is within the margin. Agreement between methods doesn't show that they're right.", "quantities": [{"quantity": "the reaction's enthalpy at 298 K, in kJ/mol", "methods_and_checks": ["Single points, in Gaussian bases, on PBE0-D3(BJ) structures, with shared vibrational and spin–orbit terms. CCSD(T) is in a triple-zeta basis, with MP2's correction to quadruple zeta. A member may never have been made. The check that follows covers only the members that are marked as within it. On 30 measured transition metals' bond enthalpies (nearly all to F, Cl or methyl, and none of them to Zr or Hf), ωB97M-V is off by a mean of 18 kJ/mol (4.8%), and passes the marks that were set beforehand."], "members": [{"member": "LaCp2(OH) (Z = Cp)", "note": "CCSD(T) is unsure for LaCp2, whose T1 diagnostic is 0.070.", "ωB97M-V": 529.0, "PBE0-D3(BJ)": 499.8, "r²SCAN-D4": 503.2, "ωB97M(2)": 517.7, "CCSD(T)": 521.2}, {"member": "LaCl2(OH) (Z = Cl)", "ωB97M-V": 548.2, "PBE0-D3(BJ)": 524.4, "r²SCAN-D4": 526.3, "ωB97M(2)": 538.2, "CCSD(T)": 533.9}, {"member": "La(OH)3 (Z = OH, hydroxo)", "ωB97M-V": 513.5, "PBE0-D3(BJ)": 488.2, "r²SCAN-D4": 492.9, "ωB97M(2)": 500.9, "CCSD(T)": 502.0}], "agreement": {"margin": 4.0, "all methods": {"on_each_member's_sign": {"agree": 3, "disagree": 0}, "on_each_pair's_order": {"agree": 3, "disagree": 0}}, "PBE0-D3(BJ) against ωB97M-V": {"on_each_member's_sign": {"agree": 3, "disagree": 0}, "on_each_pair's_order": {"agree": 3, "disagree": 0}, "mean_difference": -26.1, "mean_absolute_difference_as_percent_of_the_mean_size": 4.9, "mean_absolute_difference_in_changes_between_members_as_percent_of_their_mean_size": 15.6}, "r²SCAN-D4 against ωB97M-V": {"on_each_member's_sign": {"agree": 3, "disagree": 0}, "on_each_pair's_order": {"agree": 3, "disagree": 0}, "mean_difference": -22.8, "mean_absolute_difference_as_percent_of_the_mean_size": 4.3, "mean_absolute_difference_in_changes_between_members_as_percent_of_their_mean_size": 15.0}, "ωB97M(2) against ωB97M-V": {"on_each_member's_sign": {"agree": 3, "disagree": 0}, "on_each_pair's_order": {"agree": 3, "disagree": 0}, "mean_difference": -11.3, "mean_absolute_difference_as_percent_of_the_mean_size": 2.1, "mean_absolute_difference_in_changes_between_members_as_percent_of_their_mean_size": 7.5}, "CCSD(T) against ωB97M-V": {"on_each_member's_sign": {"agree": 3, "disagree": 0}, "on_each_pair's_order": {"agree": 3, "disagree": 0}, "mean_difference": -11.2, "mean_absolute_difference_as_percent_of_the_mean_size": 2.1, "mean_absolute_difference_in_changes_between_members_as_percent_of_their_mean_size": 18.7}}}, {"quantity": "the length of the bond that breaks, in Å", "methods_and_checks": ["Relaxed in PBE0-D3(BJ), in the DFT code. On 33 measured gas-phase bond lengths, PBE0-D3(BJ) is off by a mean of 0.009 Å (0.5%), and passes the marks that were set beforehand."], "members": [{"member": "LaCp2(OH) (Z = Cp)", "PBE0-D3(BJ)": 2.135}, {"member": "LaCl2(OH) (Z = Cl)", "PBE0-D3(BJ)": 2.085}, {"member": "La(OH)3 (Z = OH, hydroxo)", "PBE0-D3(BJ)": 2.148}]}]}